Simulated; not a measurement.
{"formula": "NbRhPtCu", "space_group": "I-4m2", "property": "orbital make-up of the electronic states", "method": {"name": "r²SCAN, with Löwdin's projections of the states", "program": "our DFT code", "known_error": "In our tests on 61 crystals, our DFT code and VASP agreed within 0.05 eV on a centre and 1 point on a share nine times in ten, but another choice of orbitals often changes a share by 10 to 60% of itself, and typically moves a centre by 0.1 eV, or by 0.3 for an early metal's d and 0.7 for a metal's p."}, "notes": ["Our DFT code projects the states on free atoms' orbitals, made orthogonal by Löwdin's method, and our own script averages over energy, so counts and shares are approximate.", "A shell's centre is the mean energy of the middle 80% of its filled states, over all its element's atoms, and its marks are the means around their 10% and 90% points. Its count includes its share of the bonds, so a formally empty shell has one too.", "Energies are from the Fermi level, and states are counted down to −12 eV, or −17 for Nb 4d. A shell may have gaps between its marks, so its centre is a mean and needn't be a level. Weight in a distant band can pull a mark far out, and the centre too.", "Densities of states are of both spins, and are converged to about 5%, except beside narrow peaks and in dips. Those at the Fermi level are averaged over about 0.1 eV, so beside a steep edge they take in its tail.", "The rest of the states lies in shells that aren't named, such as most elements' outer s, or in no orbital, as between the atoms. Most metals' empty p shells aren't projected on, so their neighbours' counts and shares take in part of that weight.", "These states are calculated without spin–orbit coupling, which would split Pt 5d."], "values": {"filled_shells": {"Nb 4d": {"electrons_per_atom": 4.1, "centre_eV": -3.23, "lower_mark_eV": -5.9, "upper_mark_eV": -0.6}, "Rh 4d": {"electrons_per_atom": 8.3, "centre_eV": -2.82, "lower_mark_eV": -5.3, "upper_mark_eV": -1.1}, "Pt 5d": {"electrons_per_atom": 8.9, "centre_eV": -4.12, "lower_mark_eV": -5.7, "upper_mark_eV": -1.6}, "Cu 3d": {"electrons_per_atom": 9.7, "centre_eV": -2.97, "lower_mark_eV": -4.6, "upper_mark_eV": -1.6}}, "states_at_the_fermi_level_per_eV_per_atom": 0.41, "mean_states_per_eV_per_atom_in_ranges_from_the_fermi_level": {"−1.5 to 0 eV": 0.8, "−0.3 to 0 eV": 0.45, "0 to 0.3 eV": 0.38, "0 to 1.5 eV": 0.56}, "shares_at_the_fermi_level_percent": {"Nb 4d": 38, "Rh 4d": 21, "Pt 5d": 12, "Cu 3d": 8, "the rest": 21}, "states_at_the_fermi_level_per_eV_per_atom_of_its_element": {"Nb 4d": 0.63, "Rh 4d": 0.35, "Pt 5d": 0.19, "Cu 3d": 0.12}}, "structure": {"cell": {"a": 3.934, "c": 7.481}, "sites": [["Nb", "2a", 0, 0, 0], ["Rh", "2c", 0, 0.5, 0.25], ["Pt", "2d", 0, 0.5, 0.75], ["Cu", "2b", 0, 0, 0.5]], "relaxed_in": "r²SCAN", "starting_structure": "a calculated one from the Alexandria database"}, "ground_state": {"method": "r²SCAN", "program": "our DFT code", "energy_above_hull_meV_per_atom": 0, "magnetic_order": "none"}, "notes_on_the_results": {"notes": ["Within 1.5 eV of the Fermi level the density of states, per eV and atom and averaged over about 0.1 eV, is highest (1.72) at the lower end of that range. Within 1.5 eV of the Fermi level it is lowest (0.32) at +0.40 eV."]}, "run_times": {"this_property": ["Our DFT code, r²SCAN single point with density of states (4 atoms, 10×10×10 k-mesh, 19×19×19 k-mesh for the density of states): 41 s on 4 vCPUs (AMD EPYC)."]}}